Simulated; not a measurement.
{"series": "Loss of NMe2 from M(CF3)(NMe2)3 as a radical, in the gas", "what_changes": "the central atom, M", "about": "These values are gathered from the members' own records, and the series may have further members that aren't given here. A pair of members is compared in the methods that have both. The methods disagree on it if two put it in opposite orders, each by more than any stated margin, and it's otherwise too close to tell if one is within that margin. Signs are counted likewise. A percentage is null where the mean size is within the margin. Agreement between methods doesn't show that they're right.", "quantities": [{"quantity": "the reaction's enthalpy at 298 K, in kJ/mol", "methods_and_checks": [{"for": ["Ti(CF3)(NMe2)3", "Zr(CF3)(NMe2)3", "Hf(CF3)(NMe2)3"], "about": "Single points, in Gaussian bases, on PBE0-D3(BJ) structures, with shared vibrational and spin–orbit terms. CCSD(T) is in a triple-zeta basis, with MP2's correction to quadruple zeta. A member may never have been made. The check that follows covers only the members that are marked as within it. On 30 measured transition metals' bond enthalpies (nearly all to F, Cl or methyl, and none of them to Zr or Hf), ωB97M-V is off by a mean of 18 kJ/mol (4.8%), and passes the marks that were set beforehand."}, {"for": ["Si(CF3)(NMe2)3"], "about": "Single points, in Gaussian bases, on PBE0-D3(BJ) structures, with shared vibrational and spin–orbit terms. CCSD(T) is in a triple-zeta basis, with MP2's correction to quadruple zeta. A member may never have been made. The check that follows covers only the members that are marked as within it. On 36 measured main-group bond enthalpies (nearly all to H, halogens or alkyls, and none of them to Ga or In), ωB97M-V is off by a mean of 10 kJ/mol (3.1%), and passes the marks that were set beforehand."}], "members": [{"member": "Ti(CF3)(NMe2)3", "note": "ωB97M-V's reaction energy is 38 kJ/mol below CCSD(T)'s 393 (both electronic), so the main value is unsure. Its own record has more doubts.", "ωB97M-V": 342.6, "PBE0-D3(BJ)": 339.5, "r²SCAN-D4": 351.1, "ωB97M(2)": 373.3, "CCSD(T)": 380.9}, {"member": "Zr(CF3)(NMe2)3", "note": "By the learned potential, Zr(CF3)(NMe2)2 has a rearranged form, with 1 C–F bond broken, that is about 180 kJ/mol lower. The values are for the intact form.", "ωB97M-V": 380.5, "PBE0-D3(BJ)": 369.1, "r²SCAN-D4": 354.9, "ωB97M(2)": 389.4, "CCSD(T)": 391.2}, {"member": "Hf(CF3)(NMe2)3", "note": "By the learned potential, Hf(CF3)(NMe2)2 has a rearranged form, with 1 C–F bond broken, that is about 207 kJ/mol lower. The values are for the intact form.", "ωB97M-V": 418.4, "PBE0-D3(BJ)": 402.0, "r²SCAN-D4": 387.4, "ωB97M(2)": 426.5, "CCSD(T)": 425.8}, {"member": "Si(CF3)(NMe2)3", "ωB97M-V": 420.1, "PBE0-D3(BJ)": 389.1, "r²SCAN-D4": 372.5, "ωB97M(2)": 419.7, "CCSD(T)": 416.7}], "agreement": {"margin": 4.0, "all methods": {"on_each_member's_sign": {"agree": 4, "disagree": 0}, "on_each_pair's_order": {"agree": 4, "disagree": 0, "too_close_to_tell": 2}}, "PBE0-D3(BJ) against ωB97M-V": {"on_each_member's_sign": {"agree": 4, "disagree": 0}, "on_each_pair's_order": {"agree": 5, "disagree": 0, "too_close_to_tell": 1}, "mean_difference": -15.5, "mean_absolute_difference_as_percent_of_the_mean_size": 4.0, "mean_absolute_difference_in_changes_between_members_as_percent_of_their_mean_size": 32.8}, "r²SCAN-D4 against ωB97M-V": {"on_each_member's_sign": {"agree": 4, "disagree": 0}, "on_each_pair's_order": {"agree": 4, "disagree": 0, "too_close_to_tell": 2}, "mean_difference": -23.9, "mean_absolute_difference_as_percent_of_the_mean_size": 7.2, "mean_absolute_difference_in_changes_between_members_as_percent_of_their_mean_size": 64.2}, "ωB97M(2) against ωB97M-V": {"on_each_member's_sign": {"agree": 4, "disagree": 0}, "on_each_pair's_order": {"agree": 5, "disagree": 0, "too_close_to_tell": 1}, "mean_difference": 11.8, "mean_absolute_difference_as_percent_of_the_mean_size": 3.1, "mean_absolute_difference_in_changes_between_members_as_percent_of_their_mean_size": 34.8}, "CCSD(T) against ωB97M-V": {"on_each_member's_sign": {"agree": 4, "disagree": 0}, "on_each_pair's_order": {"agree": 5, "disagree": 0, "too_close_to_tell": 1}, "mean_difference": 13.2, "mean_absolute_difference_as_percent_of_the_mean_size": 3.8, "mean_absolute_difference_in_changes_between_members_as_percent_of_their_mean_size": 47.5}}}, {"quantity": "the length of the bond that breaks, in Å", "methods_and_checks": ["Relaxed in PBE0-D3(BJ), in the DFT code. On 33 measured gas-phase bond lengths, PBE0-D3(BJ) is off by a mean of 0.009 Å (0.5%), and passes the marks that were set beforehand."], "members": [{"member": "Ti(CF3)(NMe2)3", "PBE0-D3(BJ)": 1.874}, {"member": "Zr(CF3)(NMe2)3", "PBE0-D3(BJ)": 2.021}, {"member": "Hf(CF3)(NMe2)3", "PBE0-D3(BJ)": 2.009}, {"member": "Si(CF3)(NMe2)3", "PBE0-D3(BJ)": 1.702}]}]}